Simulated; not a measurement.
{"formula": "Na6CdBr2Cl6", "space_group": "Fm-3m", "property": "Bader charges", "method": {"name": "r²SCAN+rVV10, with Bader's analysis of the density", "program": "our DFT code", "known_error": "In our tests on over 100 crystals, our DFT code's and VASP's mean charges of an element differed by 0.01 e in the median, and by about 0.3 e at most, in perchlorates, where our DFT code's match a calculation with all the electrons."}, "notes": ["A Bader charge is not an oxidation state: in a salt it's usually smaller, and in an alloy it also counts how the atoms share the space.", "Our own script averages the atoms' charges, and gives any maximum of the density on a bond between two like atoms of a non-metal or metalloid to those atoms.", "The remaining notes are on the crystal's structure and ground state.", "The gap of a halide in r²SCAN+rVV10 is typically 25 to 35% too narrow, by our tests."], "values": {"mean_charges_e": {"Na": 0.88, "Cd": 1.21, "Br": -0.85, "Cl": -0.8}, "mean_basin_volumes_Å3": {"Na": 9.2, "Cd": 15.9, "Br": 39.5, "Cl": 34.6}}, "structure": {"cell": {"a": 11.334}, "sites": [["Na", "24d", 0, 0.25, 0.25], ["Cd", "4a", 0, 0, 0], ["Br", "8c", 0.25, 0.25, 0.25], ["Cl", "24e", 0.234, 0, 0]], "relaxed_in": "r²SCAN+rVV10", "starting_structure": "a calculated one, made by putting other elements into a structure from the Materials Project or the Crystallography Open Database and relaxing it with the learned potential PET-OMat"}, "ground_state": {"method": "r²SCAN+rVV10", "program": "our DFT code", "energy_above_hull_meV_per_atom": 24, "magnetic_order": "none"}, "run_times": {"this_property": ["Our DFT code, r²SCAN+rVV10 single point with Bader charges (15 atoms, 5×5×5 k-mesh): 12 s on 4 vCPUs (AMD EPYC)."]}}